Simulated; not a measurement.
{"series": "Ions by the loss of NEtMe from MCl(NEtMe), in the gas", "what_changes": "the central atom, M", "about": "These values are gathered from the members' own records, and the series may have further members that aren't given here. A pair of members is compared in the methods that have both. The methods disagree on it if two put it in opposite orders, each by more than any stated margin, and it's otherwise too close to tell if one is within that margin. Signs are counted likewise. A percentage is null where the mean size is within the margin. Agreement between methods doesn't show that they're right.", "quantities": [{"quantity": "the threshold at 0 K of dissociative attachment, with the electron on what is lost, in eV", "methods_and_checks": ["A threshold is the least energy that an electron has to bring for the parts at rest, with no barrier or resonance calculated, and a negative one means that the step gives out energy. Single points in PySCF, in a triple-zeta basis with diffuse functions (quadruple zeta for CCSD(T)), on ωB97X-D3(BJ) structures, with a shared spin–orbit shift and, unless the value is vertical, zero-point energy. A member may never have been made. Each ion has the lowest form that any start reached. Other isomers weren't searched for, and may lie lower. Thresholds of attachment aren't checked against measurements."], "members": [{"member": "e⁻ + MgCl(NEtMe) → MgCl + NEtMe⁻", "ωB97M-V": 2.39, "PBE0-D3(BJ)": 2.23, "r²SCAN-D4": 2.16, "B2GP-PLYP-D3(BJ)": 2.33, "CCSD(T)": 2.41}, {"member": "e⁻ + ZnCl(NEtMe) → ZnCl + NEtMe⁻", "ωB97M-V": 2.31, "PBE0-D3(BJ)": 2.24, "r²SCAN-D4": 2.19, "B2GP-PLYP-D3(BJ)": 2.34, "CCSD(T)": 2.54}, {"member": "e⁻ + BCl(NEtMe) → BCl + NEtMe⁻", "ωB97M-V": 2.96, "PBE0-D3(BJ)": 3.37, "r²SCAN-D4": 3.33, "B2GP-PLYP-D3(BJ)": 3.19, "CCSD(T)": 2.92}, {"member": "e⁻ + AlCl(NEtMe) → AlCl + NEtMe⁻", "ωB97M-V": 1.09, "PBE0-D3(BJ)": 1.41, "r²SCAN-D4": 1.5, "B2GP-PLYP-D3(BJ)": 1.35, "CCSD(T)": 1.27}, {"member": "e⁻ + GaCl(NEtMe) → GaCl + NEtMe⁻", "ωB97M-V": 0.16, "PBE0-D3(BJ)": 0.32, "r²SCAN-D4": 0.34, "B2GP-PLYP-D3(BJ)": 0.34, "CCSD(T)": 0.27}, {"member": "e⁻ + InCl(NEtMe) → InCl + NEtMe⁻", "ωB97M-V": -0.06, "PBE0-D3(BJ)": 0.03, "r²SCAN-D4": 0.05, "B2GP-PLYP-D3(BJ)": -0.03, "CCSD(T)": -0.12}, {"member": "e⁻ + SeCl(NEtMe) → SeCl + NEtMe⁻", "ωB97M-V": 1.7, "PBE0-D3(BJ)": 1.77, "r²SCAN-D4": 1.67, "B2GP-PLYP-D3(BJ)": 1.78, "CCSD(T)": 1.76}, {"member": "e⁻ + TeCl(NEtMe) → TeCl + NEtMe⁻", "ωB97M-V": 1.33, "PBE0-D3(BJ)": 1.4, "r²SCAN-D4": 1.27, "B2GP-PLYP-D3(BJ)": 1.43, "CCSD(T)": 1.4}], "agreement": {"margin": 0.05, "all methods": {"on_each_member's_sign": {"agree": 7, "disagree": 0, "too_close_to_tell": 1}, "on_each_pair's_order": {"agree": 26, "disagree": 2}}, "PBE0-D3(BJ) against ωB97M-V": {"on_each_member's_sign": {"agree": 7, "disagree": 0, "too_close_to_tell": 1}, "on_each_pair's_order": {"agree": 26, "disagree": 0, "too_close_to_tell": 2}, "mean_difference": 0.111, "mean_absolute_difference_as_percent_of_the_mean_size": 11.2, "mean_absolute_difference_in_changes_between_members_as_percent_of_their_mean_size": 17.2}, "r²SCAN-D4 against ωB97M-V": {"on_each_member's_sign": {"agree": 7, "disagree": 0, "too_close_to_tell": 1}, "on_each_pair's_order": {"agree": 26, "disagree": 1, "too_close_to_tell": 1}, "mean_difference": 0.0787, "mean_absolute_difference_as_percent_of_the_mean_size": 12.6, "mean_absolute_difference_in_changes_between_members_as_percent_of_their_mean_size": 21.4}, "B2GP-PLYP-D3(BJ) against ωB97M-V": {"on_each_member's_sign": {"agree": 7, "disagree": 0, "too_close_to_tell": 1}, "on_each_pair's_order": {"agree": 27, "disagree": 0, "too_close_to_tell": 1}, "mean_difference": 0.106, "mean_absolute_difference_as_percent_of_the_mean_size": 8.1, "mean_absolute_difference_in_changes_between_members_as_percent_of_their_mean_size": 10.2}, "CCSD(T) against ωB97M-V": {"on_each_member's_sign": {"agree": 8, "disagree": 0}, "on_each_pair's_order": {"agree": 27, "disagree": 1}, "mean_difference": 0.0712, "mean_absolute_difference_as_percent_of_the_mean_size": 6.4, "mean_absolute_difference_in_changes_between_members_as_percent_of_their_mean_size": 9.4}}}, {"quantity": "the threshold at 0 K of dissociative ionisation, in eV", "methods_and_checks": ["A threshold is the least energy that an electron has to bring for the parts at rest, with no barrier or resonance calculated, and a negative one means that the step gives out energy. Single points in PySCF, in a triple-zeta basis with diffuse functions (quadruple zeta for CCSD(T)), on ωB97X-D3(BJ) structures, with a shared spin–orbit shift and, unless the value is vertical, zero-point energy. A member may never have been made. Each ion has the lowest form that any start reached. Other isomers weren't searched for, and may lie lower. The check that follows covers only the members that are marked as within it. On 16 measured thresholds of dissociative ionisation (of halomethanes, three hydrides and three carbonyls), ωB97M-V is off by a mean of 0.25 eV (2.1%), which passes the limit of 3% that was set beforehand, as do its trends."], "members": [{"member": "e⁻ + MgCl(NEtMe) → MgCl⁺ + NEtMe + 2 e⁻", "ωB97M-V": 10.59, "PBE0-D3(BJ)": 10.55, "r²SCAN-D4": 10.45, "B2GP-PLYP-D3(BJ)": 10.66, "CCSD(T)": 10.73}, {"member": "e⁻ + ZnCl(NEtMe) → ZnCl⁺ + NEtMe + 2 e⁻", "ωB97M-V": 11.75, "PBE0-D3(BJ)": 11.7, "r²SCAN-D4": 11.82, "B2GP-PLYP-D3(BJ)": 11.83, "CCSD(T)": 12.03}, {"member": "e⁻ + BCl(NEtMe) → BCl⁺ + NEtMe + 2 e⁻", "ωB97M-V": 13.46, "PBE0-D3(BJ)": 13.56, "r²SCAN-D4": 13.38, "B2GP-PLYP-D3(BJ)": 13.49, "CCSD(T)": 13.54}, {"member": "e⁻ + AlCl(NEtMe) → AlCl⁺ + NEtMe + 2 e⁻", "ωB97M-V": 10.94, "PBE0-D3(BJ)": 11.03, "r²SCAN-D4": 10.97, "B2GP-PLYP-D3(BJ)": 11.05, "CCSD(T)": 11.14}, {"member": "e⁻ + GaCl(NEtMe) → GaCl⁺ + NEtMe + 2 e⁻", "ωB97M-V": 10.65, "PBE0-D3(BJ)": 10.63, "r²SCAN-D4": 10.68, "B2GP-PLYP-D3(BJ)": 10.75, "CCSD(T)": 10.84}, {"member": "e⁻ + SeCl(NEtMe) → SeCl⁺ + NEtMe + 2 e⁻", "ωB97M-V": 11.6, "PBE0-D3(BJ)": 11.54, "r²SCAN-D4": 11.41, "B2GP-PLYP-D3(BJ)": 11.62, "CCSD(T)": 11.72}, {"member": "e⁻ + TeCl(NEtMe) → TeCl⁺ + NEtMe + 2 e⁻", "ωB97M-V": 10.79, "PBE0-D3(BJ)": 10.73, "r²SCAN-D4": 10.56, "B2GP-PLYP-D3(BJ)": 10.81, "CCSD(T)": 10.87}], "agreement": {"margin": 0.05, "all methods": {"on_each_member's_sign": {"agree": 7, "disagree": 0}, "on_each_pair's_order": {"agree": 20, "disagree": 1}}, "PBE0-D3(BJ) against ωB97M-V": {"on_each_member's_sign": {"agree": 7, "disagree": 0}, "on_each_pair's_order": {"agree": 21, "disagree": 0}, "mean_difference": -0.00571, "mean_absolute_difference_as_percent_of_the_mean_size": 0.5, "mean_absolute_difference_in_changes_between_members_as_percent_of_their_mean_size": 7.0}, "r²SCAN-D4 against ωB97M-V": {"on_each_member's_sign": {"agree": 7, "disagree": 0}, "on_each_pair's_order": {"agree": 20, "disagree": 1}, "mean_difference": -0.0729, "mean_absolute_difference_as_percent_of_the_mean_size": 1.0, "mean_absolute_difference_in_changes_between_members_as_percent_of_their_mean_size": 13.0}, "B2GP-PLYP-D3(BJ) against ωB97M-V": {"on_each_member's_sign": {"agree": 7, "disagree": 0}, "on_each_pair's_order": {"agree": 21, "disagree": 0}, "mean_difference": 0.0614, "mean_absolute_difference_as_percent_of_the_mean_size": 0.5, "mean_absolute_difference_in_changes_between_members_as_percent_of_their_mean_size": 4.1}, "CCSD(T) against ωB97M-V": {"on_each_member's_sign": {"agree": 7, "disagree": 0}, "on_each_pair's_order": {"agree": 20, "disagree": 0, "too_close_to_tell": 1}, "mean_difference": 0.156, "mean_absolute_difference_as_percent_of_the_mean_size": 1.4, "mean_absolute_difference_in_changes_between_members_as_percent_of_their_mean_size": 7.8}}}, {"quantity": "the threshold at 0 K of dissociative attachment, with the electron on what remains, in eV", "methods_and_checks": ["A threshold is the least energy that an electron has to bring for the parts at rest, with no barrier or resonance calculated, and a negative one means that the step gives out energy. Single points in PySCF, in a triple-zeta basis with diffuse functions (quadruple zeta for CCSD(T)), on ωB97X-D3(BJ) structures, with a shared spin–orbit shift and, unless the value is vertical, zero-point energy. A member may never have been made. Each ion has the lowest form that any start reached. Other isomers weren't searched for, and may lie lower. Thresholds of attachment aren't checked against measurements."], "members": [{"member": "e⁻ + MgCl(NEtMe) → MgCl⁻ + NEtMe", "ωB97M-V": 1.34, "PBE0-D3(BJ)": 1.22, "r²SCAN-D4": 1.28, "B2GP-PLYP-D3(BJ)": 1.43, "CCSD(T)": 1.45}, {"member": "e⁻ + ZnCl(NEtMe) → ZnCl⁻ + NEtMe", "ωB97M-V": 0.72, "PBE0-D3(BJ)": 0.67, "r²SCAN-D4": 0.65, "B2GP-PLYP-D3(BJ)": 0.81, "CCSD(T)": 1.02}, {"member": "e⁻ + BCl(NEtMe) → BCl⁻ + NEtMe", "ωB97M-V": 3.65, "PBE0-D3(BJ)": 3.74, "r²SCAN-D4": 3.63, "B2GP-PLYP-D3(BJ)": 3.82, "CCSD(T)": 3.67}, {"member": "e⁻ + AlCl(NEtMe) → AlCl⁻ + NEtMe", "ωB97M-V": 1.65, "PBE0-D3(BJ)": 1.63, "r²SCAN-D4": 1.68, "B2GP-PLYP-D3(BJ)": 1.82, "CCSD(T)": 1.75}, {"member": "e⁻ + GaCl(NEtMe) → GaCl⁻ + NEtMe", "ωB97M-V": 0.57, "PBE0-D3(BJ)": 0.54, "r²SCAN-D4": 0.52, "B2GP-PLYP-D3(BJ)": 0.74, "CCSD(T)": 0.71}, {"member": "e⁻ + SeCl(NEtMe) → SeCl⁻ + NEtMe", "ωB97M-V": -0.12, "PBE0-D3(BJ)": -0.08, "r²SCAN-D4": -0.16, "B2GP-PLYP-D3(BJ)": -0.03, "CCSD(T)": -0.05}, {"member": "e⁻ + TeCl(NEtMe) → TeCl⁻ + NEtMe", "ωB97M-V": -0.4, "PBE0-D3(BJ)": -0.37, "r²SCAN-D4": -0.46, "B2GP-PLYP-D3(BJ)": -0.27, "CCSD(T)": -0.3}], "agreement": {"margin": 0.05, "all methods": {"on_each_member's_sign": {"agree": 6, "disagree": 0, "too_close_to_tell": 1}, "on_each_pair's_order": {"agree": 21, "disagree": 0}}, "PBE0-D3(BJ) against ωB97M-V": {"on_each_member's_sign": {"agree": 7, "disagree": 0}, "on_each_pair's_order": {"agree": 21, "disagree": 0}, "mean_difference": -0.00857, "mean_absolute_difference_as_percent_of_the_mean_size": 4.5, "mean_absolute_difference_in_changes_between_members_as_percent_of_their_mean_size": 5.3}, "r²SCAN-D4 against ωB97M-V": {"on_each_member's_sign": {"agree": 7, "disagree": 0}, "on_each_pair's_order": {"agree": 21, "disagree": 0}, "mean_difference": -0.0386, "mean_absolute_difference_as_percent_of_the_mean_size": 3.9, "mean_absolute_difference_in_changes_between_members_as_percent_of_their_mean_size": 2.4}, "B2GP-PLYP-D3(BJ) against ωB97M-V": {"on_each_member's_sign": {"agree": 6, "disagree": 0, "too_close_to_tell": 1}, "on_each_pair's_order": {"agree": 21, "disagree": 0}, "mean_difference": 0.13, "mean_absolute_difference_as_percent_of_the_mean_size": 10.8, "mean_absolute_difference_in_changes_between_members_as_percent_of_their_mean_size": 2.9}, "CCSD(T) against ωB97M-V": {"on_each_member's_sign": {"agree": 6, "disagree": 0, "too_close_to_tell": 1}, "on_each_pair's_order": {"agree": 21, "disagree": 0}, "mean_difference": 0.12, "mean_absolute_difference_as_percent_of_the_mean_size": 9.9, "mean_absolute_difference_in_changes_between_members_as_percent_of_their_mean_size": 6.0}}}]}